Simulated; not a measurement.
{"formula": "Cu2CoFe3(PO4)6", "space_group": "R3", "property": "effective masses", "method": {"name": "r²SCAN+U without spin–orbit coupling or phonons, as the bare bands' conductivity masses, averaged over each edge's carriers at 300 K", "program": "The DFT code and BoltzTraP2 26.3.1"}, "notes": ["A carrier's mass is the harmonic mean over directions.", "The distance to the next band is the least at one k-point, among the states within 0.1 eV of the edge.", "A density-of-states mass is that of one band with both spins which would hold as many carriers.", "The moments are held in their order, which a real crystal may have lost at 300 K. Another order, even of nearly the same energy, can halve or double a heavy mass.", "These masses can depend strongly on the U, and with the same U two codes differed by a quarter in one of our tests. Real carriers in such a crystal may hop as small polarons, which are left out.", "Coordinates of k are in the reciprocal axes of the conventional cell.", "The remaining notes are on the crystal's structure and ground state.", "r²SCAN binds monovalent Cu in oxides too weakly against divalent Cu and the metal, by about 0.1 eV for each Cu atom in our test against measurement. So it makes Cu₂O unstable against CuO and Cu, though the real one is stable.", "r²SCAN+U can choose the wrong magnetic order, or give one to a crystal that really has none."], "caution": "Some of these results are doubtful; see the notes after them.", "structure": {"cell": {"a": 8.53, "c": 20.216}, "sites": [["Cu", "3a", 0, 0, 0.0005], ["Cu", "3a", 0, 0, 0.4992], ["Co", "3a", 0, 0, 0.1441], ["Fe", "3a", 0, 0, 0.3543], ["Fe", "3a", 0, 0, 0.6443], ["Fe", "3a", 0, 0, 0.855], ["P", "9b", 0.0003, 0.7036, 0.2488], ["P", "9b", 0.0002, 0.2978, 0.7498], ["O", "9b", 0.0099, 0.2036, 0.8117], ["O", "9b", 0.0135, 0.8092, 0.3106], ["O", "9b", -0.0094, 0.1939, 0.6879], ["O", "9b", -0.0111, 0.7957, 0.1864], ["O", "9b", 0.0127, 0.1775, 0.426], ["O", "9b", 0.0142, 0.8352, 0.9262], ["O", "9b", 0.1689, 0.6805, 0.2389], ["O", "9b", 0.1687, 0.4895, 0.7404]], "relaxed_in": "r²SCAN+U (U = 2.3 eV on Co and 2.5 eV on Fe)", "starting_structure": "a calculated one from the Materials Project"}, "values": {"electron_mass_mₑ": 4.7, "electron_masses_by_direction_mₑ": {"in the ab plane": 6.2, "along c": 3.1}, "electron_density_of_states_mass_mₑ": 7.9, "effective_density_of_conduction_states_at_300_K_per_cm3": 5.5e+20, "conduction_bottom_at": "zone-boundary point k = (0.5, 0, 0.5)", "distance_to_the_next_conduction_band_of_its_spin_eV": 0.0, "distance_to_the_conduction_bottom_of_the_other_spin_eV": 0.04, "hole_mass_mₑ": 3.0, "hole_masses_by_direction_mₑ": {"in the ab plane": 2.1, "along c": 19}, "hole_density_of_states_mass_mₑ": 4.3, "effective_density_of_valence_states_at_300_K_per_cm3": 2.2e+20, "valence_top_at": "near k = (0, 0, 0.62)", "distance_to_the_next_valence_band_of_its_spin_eV": 0.01, "distance_to_the_valence_top_of_the_other_spin_eV": 0.02}, "ground_state": {"method": "r²SCAN+U", "program": "dft", "energy_above_hull_meV_per_atom": 83, "magnetic_order": "ferrimagnetic", "kind_of_order_is_decided_in_this_method": false}, "notes_on_the_results": {"notes": ["HSE06 puts the valence top at zone-boundary point k = (0.5, 0, 0.5), so the holes' masses may differ from these.", "The gap of these bands, 0.34 eV, is well under HSE06's, 1.06, but HSE06 can overstate the gaps of such compounds, so either may be the nearer.", "The real crystal may be a metal, without these band edges.", "The remaining notes are on the crystal's structure and ground state.", "The crystal has moments on Cu, which has no U, and in our tests on such compounds the gap in r²SCAN+U was typically a third of HSE06's."], "on_the_method": {"known_error": "We have no test on magnets or on bands as narrow as its electrons', whose masses depend strongly on the functional and the U, and whose real carriers often hop as small polarons."}}, "run_times": {"this_property": ["r²SCAN+U single point with band energies, 6 runs (36 atoms, 128 k-points, spin-polarised): from 36 s (bands at 1 k-point) to 4.0 min (bands at 320 k-points) on 16 vCPUs (AMD EPYC), summing to 17 min.", "BoltzTraP2, band interpolation and Boltzmann transport (36 atoms, 19 bands, 443 irreducible k-points): 7 s on 4 vCPUs (AMD EPYC).", "Together these used 4.4 vCPU-hours."]}}